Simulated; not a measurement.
{"formula": "NbNi6Ga", "space_group": "P4/mmm", "property": "optical response and colour of a metal", "method": {"name": "r²SCAN", "program": "dft", "known_error": "In our tests on 21 metals, its reflectance near 633 nm missed the measured one by 4 percentage points in the median, but by 19 to 28 in copper, TiN and AuAl₂, and in an earlier test by 38 in VN."}, "notes": ["The spectrum is that of independent particles, without local fields or spin–orbit coupling. The free electrons' damping isn't calculated, but taken as 0.1 eV. The transitions between bands are smeared by 0.1 eV, and their lifetimes, which would smooth peaks and dips, are left out.", "A reflectance is a flat surface's at normal incidence, and the colour is that of its mirror reflection in daylight. They and ε are means over polarisations. The film is free-standing and has that mean ε, and the sunlight is AM1.5G. The sphere is far smaller than the wavelength, and a value for a range is a mean over photon energy.", "The lowest plasmon is taken as the first energy at which ε₁ rises through zero with an ε₂ under 2, or under 5 if that zero is sharp. The strongest peak of energy loss can lie far higher. Over 8 eV ε₁ often grazes zero, so the plasmon can be many eV wide, and another zero could have counted. Its energy hasn't been tested against measurement."], "values": {"unscreened_plasma_energy_of_free_electrons_eV": 2.35, "least_unscreened_plasma_energy_over_polarisations_eV": 2.19, "polarisation_of_plasmon_and_onset": "none, as they are those of the mean ε", "lowest_plasmon_eV": 16.28, "interband_onset_eV": null, "reflectance_percent": {"450 nm": 61, "550 nm": 60, "633 nm": 68, "650 nm": 69}, "permittivity_at_633_nm": {"ε1": -12, "ε2": 34}, "interband_ε2": {"0.5 eV": 9.3, "0.75 eV": 47, "1 eV": 74, "1.25 eV": 60, "1.5 eV": 52, "2 eV": 32, "3 eV": 17, "5 eV": 7.5}, "plasmonic_quality_−ε1/ε2_at_633_nm": 0.34, "colour_CIELAB": {"L*": 83, "a*": 4, "b*": 1, "C*": 4}, "sunlight_absorbed_by_an_opaque_piece_percent": 35, "daylight_through_a_10_nm_film_percent": 15, "width_of_hyperbolic_range_eV": 0.0, "absorption_of_a_small_sphere_in_water_um2_per_um3": {"400 to 700 nm": 11, "700 to 1350 nm": 2.3}, "mean_interband_ε2_from_800_to_2500_nm": 53}, "structure": {"cell": {"a": 3.602, "c": 7.105}, "sites": [["Nb", "1a", 0, 0, 0], ["Ni", "1c", 0.5, 0.5, 0], ["Ni", "1d", 0.5, 0.5, 0.5], ["Ni", "4i", 0, 0.5, 0.2538], ["Ga", "1b", 0, 0, 0.5]], "relaxed_in": "r²SCAN", "starting_structure": "a calculated one from the Alexandria database"}, "ground_state": {"method": "r²SCAN", "program": "dft", "energy_above_hull_meV_per_atom": 0, "magnetic_order": "none"}, "notes_on_the_results": {"notes": ["The free electrons' plasma energy is 2.35 eV (2.4 across c and 2.2 along c). The mean ε₁ first rises through zero at 0.28 eV, but with an ε₂ of 26 that is too damped to count as a plasmon. The lowest zero that is sharp, or has little loss, is the plasmon at 16.28 eV.", "Up to 8 eV, the mean ε₂ of the transitions between bands has local peaks of 77 at 1.0 eV and 5.8 at 7.3 eV. It is already over 1 at 0.3 eV, the lowest energy that is looked at, so no onset is given. A clear window, in which it stays under 1 just above the plasmon, is looked for only where the plasmon lies under 5 eV.", "The absorption of a small sphere of it in water has no strong, clear peak between 0.5 and 5 eV, but rises to 73 μm² per μm³ by 5 eV. The sphere's plasmon needs ε₁ near −3.5 and a small ε₂."]}, "run_times": {"this_property": ["r²SCAN single point with independent-particle optics (8 atoms, 648 k-points, 66 empty bands, k·p interpolation between the k-points): 21 min on 4 vCPUs (AMD EPYC)."]}}